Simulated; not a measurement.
{"formula": "ScGeSbO6", "space_group": "P4_2nm", "property": "point defect", "of": {"defect": "Al on Ge's site"}, "method": {"name": "HSE06 supercell at one k-point, with the atoms held where r²SCAN left them after a search in PBEsol, and corrected for its size", "program": "VASP 6.6.1, with our DFT code for the band gap and the permittivities, and pydefect 0.10.1 for the correction", "known_error": "Only two deep acceptors' levels were checked, which were 0.06 and 0.13 eV deeper than measured; it binds localised holes less deeply than our study in r²SCAN, by up to 2 eV in the widest gaps."}, "notes": ["Charges from +1 to −1 were calculated, in a supercell of 90 atoms whose images lie 10.3 Å apart. There, at one mean-value k-point, away from Γ, VASP relaxed nine defect structures with PBEsol, and then, with r²SCAN, the best at each charge that the defect held. A relaxation stops, often at its first step in the second functional, once it is predicted to gain under 4 meV more in the first or 8 meV in the second, and that gain is counted. One that runs out of steps may have up to 50 meV left. The size correction (after Kumagai and Oba) uses a static permittivity of 12.4 to 14.9 by axis.", "Only the nearest neighbours are listed, so longer bonds may be left out.", "The remaining notes are on the crystal's structure and ground state.", "The gap in r²SCAN is typically 20 to 30% too narrow, by our tests."], "caution": "Some of these results are doubtful; see the notes after them.", "values": {"host_band_gap_eV": 3.79, "stable_charges": [0, -1], "further_charges_may_be_stable": true, "transition_levels": [{"charges": "0/-1", "above_valence_band_eV": null, "below_conduction_band_eV": null}]}, "structure": {"cell": {"a": 4.631, "c": 9.16}, "sites": [["Sc", "2a", 0, 0, 0], ["Ge", "2a", 0, 0, 0.332], ["Sb", "2a", 0, 0, 0.6668], ["O", "4c", 0.184, 0.184, 0.4934], ["O", "4c", 0.1955, 0.1955, 0.1784], ["O", "4c", 0.2069, 0.2069, 0.8257]], "relaxed_in": "r²SCAN", "starting_structure": "a calculated one from the Alexandria database"}, "ground_state": {"method": "r²SCAN", "program": "our DFT code", "energy_above_hull_meV_per_atom": 48, "magnetic_order": "none"}, "notes_on_the_results": {"notes": ["VASP then ran HSE06 on two of the defect's structures and on the perfect cell, with the atoms held. Those are the states that were stable in r²SCAN or might become so, and the hybrid hasn't tested any other charge. The valence-band top is the perfect cell's highest level, moved by r²SCAN's step from its k-point to the true top, and the gap of 3.8 eV is HSE06's by our DFT code. These values leave out spin–orbit coupling, which hardly changes the ground state's gap.", "As the Fermi level rises through the gap, the defect's charge goes from 0 to −1. (0/−1) isn't settled: at a charge of 0, the study in r²SCAN, with self-interaction taken out, traps its hole, and the hybrid binds it less than that study does, and by under 0.6 eV if at all, on a structure from that study. It isn't known whether the defect can turn positive.", "Counting from the valence-band top, the study from r²SCAN's energies, in the same gap, has (0/−1) at 0.70 eV. That study's energy at a charge of 0 isn't plain r²SCAN's, whose self-interaction tends to spread a carrier. The trapped hole's energy is taken from its orbital, as calculated in the same structure without that carrier.", "At a charge of −1, it has 6 O at 1.91 to 1.93 Å, where Ge had 6 O at 1.91 Å.", "With self-interaction taken out, the study in r²SCAN traps a hole 0.70 eV from the valence-band top, at a charge of 0. Methods can differ by half an eV or more on such a carrier, even on one structure.", "These further numbers aren't settled. A state at a charge of 0 isn't counted, since a carrier is bound less than in r²SCAN with its self-interaction taken out. If it is counted, then by HSE06's own states, at 0 and −1, (0/−1) lies 0.37 eV above the valence-band top.", "No starting structure put a second hole into the first one's distortion, so a state with two may lie lower than any here, which would deepen its level or add one.", "HSE06 often makes so wide a gap too narrow, by a few tenths of an eV or, in the widest, by over 2 eV, so levels may lie further from one edge or both than is given, and one just inside the true gap may be missed.", "The remaining notes are on the crystal's structure and ground state.", "The crystal lies 48 meV per atom above another structure of this formula, one from our own calculations in space group P321."]}, "run_times": {"this_property": ["Our DFT code, r²SCAN single point (18 atoms, 75 k-points): 6 s on 4 vCPUs (AMD EPYC).", "Our DFT code, HSE06 single point (18 atoms, 75 k-points): 30 s on 16 vCPUs (AMD EPYC).", "Our DFT code, r²SCAN single point with band energies (18 atoms, 128 k-points, bands at 4 k-points): 9 s on 4 vCPUs (AMD EPYC).", "Our DFT code, r²SCAN DFPT Γ-point phonons, permittivity and Born charges with their ground state (18 atoms, 64 k-points, further k-points of its own for the field's response): 41 s on 16 vCPUs (AMD EPYC).", "pydefect, finite-size charge corrections, 13 runs: 2 to 3 s each on 4 vCPUs, summing to 29 s.", "Its runs, timed or not, include those on the perfect crystal, and the semilocal search for the defect's structures."]}}